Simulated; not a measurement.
{"formula": "RuSbS", "space_group": "P2_1/c", "property": "shifts of the vibrations at Γ with pressure", "method": {"name": "harmonic modes at Γ, from force constants by perturbation theory in r²SCAN, in cells with 2% less and more volume, with the shape and atoms relaxed", "program": "The DFT code, with our own scripts for the modes and their slopes", "known_error": "In our tests on 14 insulators without moments, half of 62 measured slopes, all under 10 cm⁻¹ per GPa, were met within 0.4, and nine in ten within 1.1."}, "notes": ["A Grüneisen parameter is −d ln ν/d ln V, and a slope is that times the frequency over the bulk modulus, both at zero pressure and 0 K.", "In our tests, two codes' Grüneisen parameters differed by up to 0.15 for lines above 170 cm⁻¹, and mostly by up to 0.4 for those from 90 to 150, and none under 90 was compared. For a line near 90 cm⁻¹ that pressure softens fast, they were −5.9 and −4.4.", "Polar modes are taken at their transverse frequencies.", "The cell's angles change too, so the axes' changes needn't add up to the volume's.", "The values leave out spin–orbit coupling."], "caution": "The crystal's structure or ground state is in some doubt; see the notes after the results.", "values": {"highest_mode_slope_cm-1_per_GPa": 4.7, "highest_mode_gruneisen_parameter": 1.64, "least_gruneisen_parameter_of_modes_from_50_cm-1": 0.6, "modes": [{"frequency_cm-1": 109, "symmetry": "Ag", "allowed_in": "Raman", "gruneisen_parameter": 0.6, "slope_cm-1_per_GPa": 0.5, "kinetic_energy_and_motion": "Sb 84%"}, {"frequency_cm-1": 115, "symmetry": "Bg", "allowed_in": "Raman", "gruneisen_parameter": 0.7, "slope_cm-1_per_GPa": 0.5, "kinetic_energy_and_motion": "Sb 77%"}, {"frequency_cm-1": 131, "symmetry": "Au", "allowed_in": "infrared", "gruneisen_parameter": 0.7, "slope_cm-1_per_GPa": 0.7, "kinetic_energy_and_motion": "Sb 66%, Ru 30%"}, {"frequency_cm-1": 136, "symmetry": "Au", "allowed_in": "infrared", "gruneisen_parameter": 1.2, "slope_cm-1_per_GPa": 1.1, "kinetic_energy_and_motion": "Sb 82%"}, {"frequency_cm-1": 140, "symmetry": "Ag", "allowed_in": "Raman", "gruneisen_parameter": 0.9, "slope_cm-1_per_GPa": 0.8, "kinetic_energy_and_motion": "Sb 71%, Ru 27%"}, {"frequency_cm-1": 142, "symmetry": "Bg", "allowed_in": "Raman", "gruneisen_parameter": 0.7, "slope_cm-1_per_GPa": 0.7, "kinetic_energy_and_motion": "Sb 66%, Ru 29%"}, {"frequency_cm-1": 163, "symmetry": "Ag", "allowed_in": "Raman", "gruneisen_parameter": 1.3, "slope_cm-1_per_GPa": 1.4, "kinetic_energy_and_motion": "Sb 88%"}, {"frequency_cm-1": 164, "symmetry": "Bu", "allowed_in": "infrared", "gruneisen_parameter": 1.1, "slope_cm-1_per_GPa": 1.3, "kinetic_energy_and_motion": "Sb 87%"}, {"frequency_cm-1": 166, "symmetry": "Bg", "allowed_in": "Raman", "gruneisen_parameter": 1.2, "slope_cm-1_per_GPa": 1.4, "kinetic_energy_and_motion": "Sb 79%, Ru 18%"}, {"frequency_cm-1": 192, "symmetry": "Bu", "allowed_in": "infrared", "gruneisen_parameter": 1.58, "slope_cm-1_per_GPa": 2.1, "kinetic_energy_and_motion": "Sb 53%, Ru 40%"}, {"frequency_cm-1": 194, "symmetry": "Au", "allowed_in": "infrared", "gruneisen_parameter": 1.94, "slope_cm-1_per_GPa": 2.6, "kinetic_energy_and_motion": "Ru 83%"}, {"frequency_cm-1": 204, "symmetry": "Au", "allowed_in": "infrared", "gruneisen_parameter": 1.86, "slope_cm-1_per_GPa": 2.7, "kinetic_energy_and_motion": "Ru 54%, Sb 43%"}, {"frequency_cm-1": 206, "symmetry": "Ag", "allowed_in": "Raman", "gruneisen_parameter": 1.17, "slope_cm-1_per_GPa": 1.7, "kinetic_energy_and_motion": "Ru 60%, Sb 22%, S 18%"}, {"frequency_cm-1": 206, "symmetry": "Bu", "allowed_in": "infrared", "gruneisen_parameter": 2.27, "slope_cm-1_per_GPa": 3.3, "kinetic_energy_and_motion": "Ru 87%"}, {"frequency_cm-1": 210, "symmetry": "Bg", "allowed_in": "Raman", "gruneisen_parameter": 1.35, "slope_cm-1_per_GPa": 2.0, "kinetic_energy_and_motion": "Ru 57%, Sb 31%"}, {"frequency_cm-1": 212, "symmetry": "Ag", "allowed_in": "Raman", "gruneisen_parameter": 1.85, "slope_cm-1_per_GPa": 2.8, "kinetic_energy_and_motion": "Ru 70%, Sb 28%"}, {"frequency_cm-1": 216, "symmetry": "Au", "allowed_in": "infrared", "gruneisen_parameter": 1.77, "slope_cm-1_per_GPa": 2.7, "kinetic_energy_and_motion": "Ru 51%, Sb 43%"}, {"frequency_cm-1": 217, "symmetry": "Bu", "allowed_in": "infrared", "gruneisen_parameter": 1.93, "slope_cm-1_per_GPa": 2.9, "kinetic_energy_and_motion": "Sb 49%, Ru 48%"}, {"frequency_cm-1": 222, "symmetry": "Bg", "allowed_in": "Raman", "gruneisen_parameter": 1.84, "slope_cm-1_per_GPa": 2.9, "kinetic_energy_and_motion": "Ru 68%, Sb 30%"}, {"frequency_cm-1": 259, "symmetry": "Ag", "allowed_in": "Raman", "gruneisen_parameter": 1.8, "slope_cm-1_per_GPa": 3.3, "kinetic_energy_and_motion": "Ru 86%"}, {"frequency_cm-1": 260, "symmetry": "Bg", "allowed_in": "Raman", "gruneisen_parameter": 1.96, "slope_cm-1_per_GPa": 3.6, "kinetic_energy_and_motion": "Ru 89%"}, {"frequency_cm-1": 299, "symmetry": "Ag", "allowed_in": "Raman", "gruneisen_parameter": 1.41, "slope_cm-1_per_GPa": 3.0, "kinetic_energy_and_motion": "S 70%, Ru 28%; stretches Ru–S"}, {"frequency_cm-1": 303, "symmetry": "Bg", "allowed_in": "Raman", "gruneisen_parameter": 1.28, "slope_cm-1_per_GPa": 2.7, "kinetic_energy_and_motion": "S 79%, Ru 20%; stretches Ru–S"}, {"frequency_cm-1": 307, "symmetry": "Au", "allowed_in": "infrared", "gruneisen_parameter": 1.03, "slope_cm-1_per_GPa": 2.2, "kinetic_energy_and_motion": "S 92%; stretches Ru–S"}, {"frequency_cm-1": 308, "symmetry": "Bu", "allowed_in": "infrared", "gruneisen_parameter": 1.38, "slope_cm-1_per_GPa": 3.0, "kinetic_energy_and_motion": "S 83%, Ru 16%; stretches Ru–S"}, {"frequency_cm-1": 311, "symmetry": "Ag", "allowed_in": "Raman", "gruneisen_parameter": 1.79, "slope_cm-1_per_GPa": 3.9, "kinetic_energy_and_motion": "S 91%"}, {"frequency_cm-1": 331, "symmetry": "Au", "allowed_in": "infrared", "gruneisen_parameter": 1.58, "slope_cm-1_per_GPa": 3.7, "kinetic_energy_and_motion": "S 88%"}, {"frequency_cm-1": 334, "symmetry": "Bu", "allowed_in": "infrared", "gruneisen_parameter": 1.44, "slope_cm-1_per_GPa": 3.4, "kinetic_energy_and_motion": "S 95%"}, {"frequency_cm-1": 345, "symmetry": "Bg", "allowed_in": "Raman", "gruneisen_parameter": 1.66, "slope_cm-1_per_GPa": 4.0, "kinetic_energy_and_motion": "S 91%"}, {"frequency_cm-1": 368, "symmetry": "Ag", "allowed_in": "Raman", "gruneisen_parameter": 1.75, "slope_cm-1_per_GPa": 4.5, "kinetic_energy_and_motion": "S 97%; stretches Ru–S"}, {"frequency_cm-1": 386, "symmetry": "Au", "allowed_in": "infrared", "gruneisen_parameter": 1.77, "slope_cm-1_per_GPa": 4.8, "kinetic_energy_and_motion": "S 84%, Ru 16%; stretches Ru–S"}, {"frequency_cm-1": 395, "symmetry": "Bu", "allowed_in": "infrared", "gruneisen_parameter": 1.56, "slope_cm-1_per_GPa": 4.3, "kinetic_energy_and_motion": "S 84%, Ru 15%; stretches Ru–S"}, {"frequency_cm-1": 409, "symmetry": "Bg", "allowed_in": "Raman", "gruneisen_parameter": 1.64, "slope_cm-1_per_GPa": 4.7, "kinetic_energy_and_motion": "S 96%; stretches Ru–S"}], "bulk_modulus_GPa": 143, "percent_change_of_axes_for_1_percent_of_volume": {"a": 0.34, "b": 0.31, "c": 0.34}}, "structure": {"cell": {"a": 6.221, "b": 6.158, "c": 6.232, "beta": 111.59}, "sites": [["Ru", "4e", 0.204, 0.0124, 0.1974], ["Sb", "4e", 0.3506, 0.6287, 0.1291], ["S", "4e", 0.1471, 0.1321, 0.8204]], "relaxed_in": "r²SCAN", "starting_structure": "a calculated one from the Materials Project"}, "ground_state": {"method": "r²SCAN", "program": "dft", "energy_above_hull_meV_per_atom": 0, "magnetic_order": "none"}, "notes_on_the_results": {"notes": ["A separate calculation of its harmonic spectrum, by frozen waves, found no imaginary mode at its own wavevectors.", "The remaining notes are on the crystal's structure and ground state.", "Without spin–orbit coupling, a narrow gap in r²SCAN of a compound of Sb, Te, Hg or Tl can be too wide as well as too narrow."]}, "run_times": {"this_property": ["r²SCAN relaxation in a fixed cell, 7 runs (12 atoms, 180 k-points): from 12 s (3 steps) to 19 s (5 steps) on 16 vCPUs (AMD EPYC), summing to 1.8 min.", "r²SCAN DFPT Γ-point phonons with their ground state, 3 runs (12 atoms, 5×5×5 k-mesh): 41 to 43 s each on 16 vCPUs (AMD EPYC), summing to 2.1 min.", "Together these used 62 vCPU-minutes."]}}